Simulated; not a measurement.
{"film": "amorphous SiOₓ with x = 1.5", "guest": "Sb", "charge": "0", "method": "Plane-wave PAW DFT in our DFT code, at Γ, in fixed periodic cells with one added atom of the guest. Many starts were proposed by a learned potential, and r²SCAN found every structure here, with a cutoff of 330 eV, coarse grids and a held total spin. Energies are single points at those structures, with a free spin and the program's search for lower electronic states, in r²SCAN, r²SCAN+rVV10 and PBEsol at 570 eV, and in HSE06 and DD-PBE0 at 510 eV. (The cutoffs are smooth, and the program's warnings quote their upper ends, 10% higher.) Another method may prefer another site, spin or path than r²SCAN's. DD-PBE0 is PBE0 with 1/ε∞ of exact exchange, here 0.39. A full shell with a wide gap was tested for a magnetic state only in r²SCAN. There is no spin–orbit coupling, and no thermal or zero-point term. A cell's highest filled and lowest empty Kohn–Sham levels are given where they lie at the guest, shifted for its images, which can put them outside the gap.", "cells": "The film is modelled by 5 periodic cells, with no surface, which were chosen from 12 for a low energy and a wide gap. Each was built from chosen groups, with no dangling bond, by Wooten, Winer and Weaire's bond switching on our own rough springs, at a chosen 2.2 g/cm³, so its chemistry is assumed, and a deposited film has more defects. The learned potential PET-MAD-S 1.6 then relaxed each, with or without a brief anneal, and kept whichever of 60 or more local disturbances lowered it, and r²SCAN+rVV10 relaxed it to zero stress. This record uses 2 of them.", "check_against_measurements": "This film and charge haven't been checked. In the method's main check, which it missed, singly charged ions' barriers in SiO₂ and As₂Se₃ were about a quarter too low. Six looser comparisons were from 56% too low to 31% too high, and four disputed or doubtful measurements were missed by factors of 2 to 9.", "known_errors": "Cells' barriers scatter by a median 21% of their mean. A missed chain leaves a barrier too high, and a missed site too low. Searched twice as hard from another seed, 11 barriers under 2.8 eV moved by a mean of 7% (37% at worst). Higher ones are usually too high: 11 moved by a mean of 12% (39% at worst), mostly downwards. The RPA, at r²SCAN's structures, differed from 113 full shells' barriers by a mean of 4%, and VASP's r²SCAN from 14 barriers by 1%. In cells four times as large, 9 barriers at charge +1 moved by a mean of 1.4%, and 3 other saddles weren't found again. Real films have rarer and deeper traps, and other defects, than a few small cells do.", "film_alone": {"atoms_in_a_cell": {"Si": 44, "O": 66}, "density_g_per_cm3": 2.22, "r²SCAN_permittivity_at_Γ_as_a_median_of_three_cells": {"static": 4.45, "optical": 2.58}, "gap_at_Γ_eV": {"r²SCAN": 3.25, "r²SCAN+rVV10": 3.2, "PBEsol": 2.83, "HSE06": 4.02, "DD-PBE0": 5.84}}, "definitions": "A cell's barrier is the highest top on the lowest chain of hops found that takes the guest from its lowest site to a site at least 10 Å away, and counts from the lowest site. The search, in r²SCAN, pulled the guest from the low sites in many directions, ran elastic bands between some of them, converged the saddles that mattered, and relaxed to both sides of each. The other methods were run only at the first site and r²SCAN's one or two highest tops, so they can miss their own highest. It's that atom's own barrier, with no field and no other defect. The charge is the whole cell's, and the barrier has no correction for its images. The film's strain energy is that of its atoms as they stand, with the guest taken away, over the untouched film. Its lasting change compares the last site with the first, each emptied and relaxed. Two of the film's atoms count as bonded up to 0.33 Å over their covalent radii's sum, unless both are Si, Ge, B or P and they share two or more N, O or C neighbours. A bond is listed as broken or made only if their distance also changes by over 0.5 Å, and a metal's contacts with metals, Si or Ge aren't listed.", "this_charge's_mean_energy_over_the_stablest_at_mid-gap_eV": {"r²SCAN": 0.0, "HSE06": 0.0}, "mean_barrier_eV": {"r²SCAN": 2.14, "r²SCAN+rVV10": 2.13, "PBEsol": 2.01, "HSE06": 2.12, "DD-PBE0": 2.18}, "methods_spread_percent_of_r²SCAN's": 8, "methods_agree_on_the_cells'_order": true, "rates": {"about": "log₁₀ of the rate a second of such a move, from each method's mean barrier, with an assumed prefactor of 10¹³ a second, no field, and the film and the charge unchanged. An error of 0.2 eV is 1.5 powers of ten at 400 °C.", "100 °C": {"r²SCAN": -15.9, "r²SCAN+rVV10": -15.8, "PBEsol": -14.1, "HSE06": -15.6, "DD-PBE0": -16.4, "r²SCAN's_slowest_and_fastest_cells": [-19.7, -12.0]}, "400 °C": {"r²SCAN": -3.0, "r²SCAN+rVV10": -2.9, "PBEsol": -2.0, "HSE06": -2.9, "DD-PBE0": -3.3, "r²SCAN's_slowest_and_fastest_cells": [-5.1, -0.9]}}, "by_cell": {"cell 1": {"search": "259 pulls and 38 bands met 66 sites and 18 converged saddles, in 9,127 force calls, until nothing was left to try.", "barrier_eV": {"r²SCAN": 1.85, "r²SCAN+rVV10": 1.84, "PBEsol": 1.54, "HSE06": 1.86, "DD-PBE0": 2.07}, "r²SCAN": {"lowest_site": {"film's_bonds_changed": {"broken": {"Si–Si": 1}}, "neighbours_Å": "Si 2.48, Si 2.51", "cell's_moment_μB": 1.0, "guest's_Hirshfeld_moment_μB": 0.72, "highest_filled_level": {"over_the_film's_valence_edge_eV": 0.4, "share_on_the_guest": 0.62}, "lowest_empty_level": {"over_the_film's_valence_edge_eV": 1.99, "share_on_the_guest": 0.61}, "film's_strain_energy_eV": 3.29, "atoms_within_3.6_Å_of_the_guest_xyz": "Si -1.79 1.46 -0.89; Si 1.69 1.81 -0.43; O -0.88 -1.03 2.89; O 2.39 1.19 -1.77; O 2.58 1.69 0.96; O -2.84 0.39 -1.57; O -2.41 2.16 0.45; O 0.96 -0.71 -3.14; O -1.57 -2.84 1.07; Si 2.40 -0.18 -2.64"}, "highest_top": {"distance_from_the_lowest_site_Å": 8.1, "film's_bonds_changed_since_then": {"made": {"Si–Si": 1}}, "neighbours_Å": "O 2.42, O 2.51, Si 2.58", "cell's_moment_μB": 1.0, "guest's_Hirshfeld_moment_μB": 0.78, "highest_filled_level": {"over_the_film's_valence_edge_eV": 0.6, "share_on_the_guest": 0.45}, "lowest_empty_level": {"over_the_film's_valence_edge_eV": 2.3, "share_on_the_guest": 0.66}, "film's_strain_energy_eV": 2.35, "atoms_within_3.6_Å_of_the_guest_xyz": "O 0.04 1.06 -2.17; O 1.64 -1.63 0.99; Si 1.61 -1.81 -0.88; O 1.80 -1.04 -2.39; O -0.27 -1.60 2.73; Si 1.34 -1.51 2.56; O 1.64 2.21 1.78; Si 1.41 0.42 -2.94; O -2.00 2.39 -1.05; O 0.56 -3.10 -1.06; Si -0.86 2.48 -2.22; O -1.33 -3.13 0.78"}, "hops": [{"top_eV": 1.83, "neighbours_at_the_top_Å": "Si 2.47, O 2.48, Si 2.72", "next_site_eV": 1.4, "neighbours_there_Å": "O 2.28, O 2.54, Si 2.77", "guest_moves_Å": 3.8, "film's_largest_move_Å": 0.9, "lesser_sites_passed": 1}, {"top_eV": 1.85, "neighbours_at_the_top_Å": "O 2.48, Si 2.49, O 2.56, Si 2.72", "next_site_eV": 1.13, "neighbours_there_Å": "Si 2.46, Si 2.51", "guest_moves_Å": 0.9, "film's_largest_move_Å": 1.1}, {"top_eV": 1.67, "neighbours_at_the_top_Å": "Si 2.40, Si 2.51", "next_site_eV": 0.18, "neighbours_there_Å": "Si 2.50, Si 2.55", "guest_moves_Å": 3.3, "film's_largest_move_Å": 1.3}, {"top_eV": 1.14, "top_is": "the highest point of a pull or a band, as no saddle converged", "neighbours_at_the_top_Å": "O 2.29, Si 2.88", "next_site_eV": 0.39, "neighbours_there_Å": "none (the nearest is O at 2.92)", "guest_moves_Å": 2.5, "film's_largest_move_Å": 1.1, "lesser_sites_passed": 1}, {"top_eV": 1.85, "neighbours_at_the_top_Å": "O 2.42, O 2.51, Si 2.58", "next_site_eV": 0.92, "neighbours_there_Å": "O 1.99, Si 2.58", "guest_moves_Å": 6.6, "film's_largest_move_Å": 1.3, "lesser_sites_passed": 4}, {"top_eV": 1.27, "neighbours_at_the_top_Å": "O 2.27", "next_site_eV": 1.22, "neighbours_there_Å": "O 2.26, Si 2.85", "guest_moves_Å": 2.6, "film's_largest_move_Å": 1.3, "lesser_sites_passed": 1}], "film's_bonds_changed_at_the_end": {"made": {"Si–Si": 1}}, "lasting_change_in_the_film_eV": 0.0}}, "cell 2": {"search": "194 pulls and 15 bands met 57 sites and 17 converged saddles, in 7,995 force calls, of which the last 4,073 gained little or nothing.", "barrier_eV": {"r²SCAN": 2.42, "r²SCAN+rVV10": 2.42, "PBEsol": 2.48, "HSE06": 2.38, "DD-PBE0": 2.3}, "r²SCAN": {"lowest_site": {"film's_bonds_changed": {"broken": {"Si–Si": 1}}, "neighbours_Å": "Si 2.56, Si 2.56", "cell's_moment_μB": 1.0, "guest's_Hirshfeld_moment_μB": 0.67, "lowest_empty_level": {"over_the_film's_valence_edge_eV": 1.44, "share_on_the_guest": 0.56}, "film's_strain_energy_eV": 2.65, "atoms_within_3.6_Å_of_the_guest_xyz": "Si 1.08 0.83 2.16; Si 2.08 -1.47 -0.24; O -0.12 -2.95 1.66; O -3.09 0.51 1.32; O 2.44 -1.48 -1.84; O 0.58 -0.44 -3.39; O 0.17 0.43 3.47; O 0.24 3.48 0.48; Si 1.56 2.93 1.28"}, "highest_top": {"distance_from_the_lowest_site_Å": 6.3, "film's_bonds_changed_since_then": {"made": {"Si–Si": 1}}, "neighbours_Å": "none (the nearest is O at 2.74)", "cell's_moment_μB": 3.0, "guest's_Hirshfeld_moment_μB": 2.21, "highest_filled_level": {"over_the_film's_valence_edge_eV": 1.32, "share_on_the_guest": 0.62}, "lowest_empty_level": {"over_the_film's_valence_edge_eV": 2.43, "share_on_the_guest": 0.62}, "film's_strain_energy_eV": 0.45, "atoms_within_3.6_Å_of_the_guest_xyz": "O -0.63 -0.77 2.56; O -0.95 -0.09 -2.69; O -1.55 -2.27 -1.20; O -0.33 2.44 -1.86; O 0.66 3.01 0.65; Si 0.93 -1.18 2.87; O 1.47 -2.27 1.85; O 1.81 0.17 2.89; Si -0.35 3.42 -0.56; Si -1.64 -1.58 -2.66; Si -1.07 1.53 -3.01"}, "hops": [{"top_eV": 1.58, "neighbours_at_the_top_Å": "Si 2.76, Si 3.00", "next_site_eV": 0.21, "neighbours_there_Å": "Si 2.51, Si 2.57", "guest_moves_Å": 1.8, "film's_largest_move_Å": 1.2, "lesser_sites_passed": 1}, {"top_eV": 2.42, "neighbours_at_the_top_Å": "none (the nearest is O at 2.74)", "next_site_eV": 1.28, "neighbours_there_Å": "none (the nearest is O at 3.10)", "guest_moves_Å": 6.9, "film's_largest_move_Å": 1.0, "lesser_sites_passed": 1}, {"top_eV": 2.05, "neighbours_at_the_top_Å": "O 2.17", "next_site_eV": 1.55, "neighbours_there_Å": "O 2.03, Si 2.55", "guest_moves_Å": 2.1, "film's_largest_move_Å": 1.1, "lesser_sites_passed": 1}], "film's_bonds_changed_at_the_end": {"broken": {"Si–O": 1}, "made": {"Si–Si": 1}}, "lasting_change_in_the_film_eV": 0.0}}}, "doubts": ["Some of these results are doubtful; see the notes after them."], "notes_on_the_results": {"doubts": ["At the highest top in cell 2, in PBEsol, much of the spin lies in the film, away from the guest.", "At the highest top in cell 2, the state in r²SCAN, r²SCAN+rVV10, PBEsol, HSE06 and DD-PBE0 has a moment of about 3 μB, but the structure was found with 1."]}, "run_times": ["further relaxations at one charge, in r²SCAN at the searches' cutoff, in our DFT code, 2 runs (111 atoms): 135 to 169 s each on one H100.", "a stretch of the search for hops, in r²SCAN at the searches' cutoff, in our DFT code, 2 runs (111 atoms): 1,967 to 2,361 s each on one H100.", "single points in r²SCAN, with the search for lower states, in our DFT code, 5 runs (110 to 111 atoms): 274 to 1,586 s each on 8 vCPUs (AMD EPYC 9755).", "single points in r²SCAN, then r²SCAN+rVV10, then PBEsol, with the search for lower states, in our DFT code, 5 runs (111 atoms): 172 to 577 s each on 8 vCPUs (AMD EPYC 9755).", "single points in HSE06, then DD-PBE0, with the search for lower states, in our DFT code, 5 runs (111 atoms): 21 to 64 s each on one H100.", "relaxations of the film with the guest taken out, in r²SCAN at the searches' cutoff, in our DFT code, 2 runs (110 atoms): 236 to 299 s each on 4 vCPUs (AMD EPYC 9755).", "bands that could complete a lower chain, in r²SCAN at the searches' cutoff, in our DFT code (111 atoms): 159 s on one H100."]}